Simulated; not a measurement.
{"formula": "ZnInPS", "space_group": "R3m", "property": "Bader charges", "method": {"name": "r²SCAN, with Bader's analysis of the density", "program": "our DFT code", "known_error": "In our tests on over 100 crystals, our DFT code's and VASP's mean charges of an element differed by 0.01 e in the median, and by about 0.3 e at most, in perchlorates, where our DFT code's match a calculation with all the electrons."}, "notes": ["A Bader charge is not an oxidation state: in a salt it's usually smaller, and in an alloy it also counts how the atoms share the space.", "Our own script averages the atoms' charges, and gives any maximum of the density on a bond between two like atoms of a non-metal or metalloid to those atoms.", "The remaining notes are on the crystal's structure and ground state.", "The gap in r²SCAN is typically 20 to 30% too narrow, by our tests."], "structure": {"cell": {"a": 4.033, "c": 19.538}, "sites": [["Zn", "3a", 0, 0, 0], ["In", "3a", 0, 0, 0.4977], ["P", "3a", 0, 0, 0.1196], ["S", "3a", 0, 0, 0.6279]], "relaxed_in": "r²SCAN", "starting_structure": "a calculated one from the Alexandria database"}, "values": {"mean_charges_e": {"Zn": 0.89, "In": 1.04, "P": -0.95, "S": -0.98}, "mean_basin_volumes_Å3": {"Zn": 14.8, "In": 20.2, "P": 27.7, "S": 29.1}}, "ground_state": {"method": "r²SCAN", "program": "our DFT code", "energy_above_hull_meV_per_atom": 67, "magnetic_order": "none"}, "run_times": {"this_property": ["Our DFT code, r²SCAN single point with Bader charges (4 atoms, 500 k-points): 7 s on 4 vCPUs (AMD EPYC)."]}}